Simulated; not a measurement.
{"formula": "Ba3Zn2Sb4", "space_group": "C2/m", "property": "Mössbauer parameters", "of": {"nucleus": "121Sb"}, "method": {"name": "r²SCAN+rVV10", "program": "dft", "known_error": "In our tests its isomer shifts missed 16 measured ones by 0.5 mm/s on average, and its quadrupole couplings missed 83 measured ones of various elements, three of them Sb's, by 10% in the median."}, "notes": ["The parameters are for atoms at rest. Velocities are for the γ ray of 37.13 keV. The coupling is eQVzz, for the ground level's tabulated quadrupole moment Q of −543 mb (Stone, IAEA, INDC(NDS)-0833, 2021). A site's number counts its element's sites in the structure's order.", "The hyperfine field rests on the calculated magnetic order, leaves out its orbital and dipolar parts, and isn't given as a value. At Sb in Pd₂MnSb it was 15% too large (Phys. Rev. C 13, OSTI 7362589).", "The isomer shift is against InSb, from the density at the nucleus by a straight line that is fitted to the measured shifts of 16 sites. In our tests that line put InSb itself at +0.47 mm/s, and not at zero. How well it ranks similar crystals hasn't been tested.", "Spin–orbit coupling is left out, which can move the gradients at and beside Sb. In our tests it moved some heavy elements' by next to nothing, and Bi's in Bi₂Se₃ by over half.", "The gradients are those of the magnetic state, whose order, uneven filling of the orbitals or slight distortion can give a site a gradient or an asymmetry that the structure's symmetry forbids.", "Where the asymmetry is near 1, the signs and Vzz's axis say little."], "caution": "Some of these results are doubtful; see the notes after them.", "structure": {"cell": {"a": 13.456, "b": 4.691, "c": 9.933, "beta": 114.21}, "sites": [["Ba", "2a", 0, 0, 0], ["Ba", "4i", 0.3792, 0, 0.3139], ["Zn", "4i", 0.306, 0, 0.6519], ["Sb", "4i", 0.1082, 0, 0.3979], ["Sb", "4i", 0.2938, 0, 0.9209]], "relaxed_in": "r²SCAN+rVV10", "starting_structure": "a calculated one from the Alexandria database"}, "values": {"sites": {"Sb1": {"isomer_shift_mm_per_s": 0.7, "quadrupole_coupling_mm_per_s": 2.78, "Vzz_1e21_V_per_m2": 6.33, "asymmetry": 1.0, "contact_hyperfine_field_T": null}, "Sb2": {"isomer_shift_mm_per_s": -0.68, "quadrupole_coupling_mm_per_s": 12.63, "Vzz_1e21_V_per_m2": -28.8, "asymmetry": 0.59, "Vzz_axis": "at 70° to its shortest bond (to Zn)", "contact_hyperfine_field_T": null}}, "mean_isomer_shift_mm_per_s": 0.01}, "ground_state": {"method": "r²SCAN+rVV10", "program": "dft", "energy_above_hull_meV_per_atom": 97, "magnetic_order": "antiferromagnetic"}, "notes_on_the_results": {"notes": ["At Sb1 the asymmetry is so near 1 that the quadrupole coupling and Vzz have no sign.", "At Sb1 the calculation gives a contact hyperfine field of size 4.6 T.", "At Sb2 the calculation gives a contact hyperfine field of size 40.8 T.", "By Löwdin's projections, Sb1's valence shell holds 1.65 s and 4.15 p electrons, of which the p orbital along the axis of Vzz holds 1.38 electrons, and the two across it 1.39 each on average; Sb2's valence shell holds 1.63 s and 3.68 p electrons, of which the p orbital along the axis of Vzz holds 1.41 electrons, and the two across it 1.14 each on average. These counts move charge from anions to cations, so they compare only between sites with like neighbours, and to about 0.03 electron. In our tests such counts followed large changes of a gradient, but not always those of about 10%. In a few test crystals an s electron was worth about −19 mm/s of shift, and a p electron +1.", "The remaining notes are on the crystal's structure and ground state.", "Another structure of this formula, one built by analogy with a form of Ba₃Cd₂Sb₄, in space group C2/m too but with its atoms arranged differently, lies 87 meV per atom below the crystal.", "Only some starts reach its moments, and DFT often gives such a metal moments that the real one lacks, so this one's may not be real."]}, "run_times": {"this_property": ["r²SCAN+rVV10 single point with electric field gradients, 2 runs (18 atoms, spin-polarised): 2.0 min (400 k-points) and 2.0 min (180 k-points) on 16 vCPUs.", "r²SCAN+rVV10 single point (18 atoms, 192 k-points, spin-polarised): 2.8 min on 16 vCPUs (Intel Xeon).", "Together these used 1.8 vCPU-hours."]}}